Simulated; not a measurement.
{"reaction": "Zn(OH) → Zn + OH", "what": "Loss of OH from hydroxozinc as a radical, in the gas", "ligands": {"OH": "hydroxo"}, "about": "Each species is calculated as one uncharged molecule in vacuum, in its lowest form found, whatever its form in a real solid, liquid or vapour. Molecules are chosen to fill series, and some have never been made.", "series": ["Loss of OH from M(OH) as a radical, in the gas", "Loss of X from ZnX as a radical, in the gas"], "method": {"program": "The DFT code, in Gaussian basis sets, with all electrons and scalar relativity (X2C).", "structures": "Shapes, conformers and spins were searched with the learned potential OrbMol-v2. The lowest few of each spin were then relaxed in PBE0-D3(BJ), which also gave the harmonic vibrations. That used x2c-TZVPPall on C and H, and the energies' basis on other atoms.", "energies": "Single points on those structures, each with a search for lower electronic states, in x2c-TZVPPall (quadruple zeta from K on) with added diffuse functions, and with no counterpoise correction. Open shells are unrestricted, and so is a singlet where that lowers it. Each species has the spin that is lowest in ωB97M-V, which is the main method. ωB97M(2) is a double hybrid.", "CCSD(T)": "On restricted Hartree–Fock orbitals, in x2c-TZVPPall, plus MP2's change on going to x2c-QZVPPall with added diffuse functions. Hf to Hg instead have cc-pwCVTZ-PP and cc-pwCVQZ-PP, with core potentials. The valence is correlated, with any shells just under it, and the rest is frozen. It isn't extrapolated to a complete basis.", "thermal_terms": "An ideal gas at 1 bar, of rigid rotors with PBE0-D3(BJ)'s unscaled harmonic vibrations. The entropy of modes under about 100 cm⁻¹ is damped by Grimme's formula. Only one conformer counts, so entropies and free energies of floppy molecules are rough. All the methods share these terms, and the spin–orbit shift.", "charges_and_bond_orders": "Intrinsic charges and spin populations come from the DFT code's own form of intrinsic atomic orbitals, and bond orders are Wiberg–Mayer indices in similar orbitals.", "spin_orbit_coupling": "Only degenerate radicals' first-order lowering is counted, from their PBE0 orbitals, or for a free atom from the DFT code's built-in PBE atom."}, "check_against_measurements": "This reaction counts as unchecked, as the check had too few cases like it. On 36 measured main-group bond enthalpies (nearly all to H, halogens or alkyls, and none of them to Ga or In), ωB97M-V is off by a mean of 10 kJ/mol (3.1%), and passes the marks that were set beforehand.", "check_of_the_search": "Of 139 random reactions that were searched again, with 2.5 times the effort and other random starts, 0 of 263 species and 2 of 32 saddles came out over 4 kJ/mol lower. The largest fall in a barrier was 41 kJ/mol (13%). The reaction enthalpies moved by a mean of 0.1 kJ/mol (0.04%). That leaves out 1 whose repeat hadn't ended.", "products_less_reactants": {"enthalpy_at_298_K_kJ_per_mol": {"ωB97M-V": 175.0, "PBE0-D3(BJ)": 178.6, "r²SCAN-D4": 193.7, "ωB97M(2)": 184.2, "CCSD(T)": 178.5}, "agreement": "The 5 values agree on its sign. They span 19 kJ/mol, or 11% of ωB97M-V's.", "its_parts_kJ_per_mol": {"ωB97M-V electronic energy": 179.7, "spin–orbit shift": -0.8, "PBE0-D3(BJ) zero-point energy": -8.6, "heating to 298 K": 4.8}, "PBE0-D3(BJ)_entropy_at_298_K_J_per_mol_K": 93, "ωB97M-V_Gibbs_energy_at_1_bar_kJ_per_mol": {"298 K": 147, "500 K": 128, "700 K": 109}, "D3(BJ)_dispersion's_part_of_PBE0's_value_kJ_per_mol": 1.9}, "the_broken_bond_in_PBE0-D3(BJ)": {"ligand": "OH", "distances_Å": {"Zn–O": 1.813}, "bond_order": 0.51, "relaxed_force_constant_N_per_m": 268, "ligand's_intrinsic_charge_e": -0.77, "ligand's_Bader_charge_e": -0.61, "electronic_energy_to_part_the_unrelaxed_fragments_kJ_per_mol": 183, "their_relaxation_afterwards_kJ_per_mol": {"the rest": 0, "the ligand": 0}}, "ceilings_on_the_rate": {"method": "A rough ceiling, as no path was searched: the equilibrium constant, times the rate at which the two products would rejoin if every collision of hard spheres 5 Å across did so, and at most kT/h. A barrier to rejoining, a change of spin or the need to line up makes the real rate lower, perhaps by powers of ten. It's the forward rate alone, in the high-pressure limit, so a small molecule at a reactor's pressure can be far slower, and a surface far faster. The rates aren't checked against measurements, and an error of 10 kJ/mol changes one 8-fold at 300 °C. The methods share their entropies, whose error can be tenfold too, and isn't in the spread.", "200 °C": {"log10_of_the_rate_per_s": {"ωB97M-V": -4.4, "PBE0-D3(BJ)": -4.8, "r²SCAN-D4": -6.5, "ωB97M(2)": -5.4, "CCSD(T)": -4.8}, "spread_across_methods_in_powers_of_ten": 2.1, "in_ωB97M-V": {"set_by": "the products' parting", "ΔH_kJ_per_mol": 176, "log10_of_the_prefactor_of_exp(−ΔH/RT)_per_s": 15.0}}, "300 °C": {"log10_of_the_rate_per_s": {"ωB97M-V": -1.1, "PBE0-D3(BJ)": -1.4, "r²SCAN-D4": -2.8, "ωB97M(2)": -1.9, "CCSD(T)": -1.4}, "spread_across_methods_in_powers_of_ten": 1.7, "in_ωB97M-V": {"set_by": "the products' parting", "ΔH_kJ_per_mol": 177, "log10_of_the_prefactor_of_exp(−ΔH/RT)_per_s": 15.0}}, "400 °C": {"log10_of_the_rate_per_s": {"ωB97M-V": 1.3, "PBE0-D3(BJ)": 1.0, "r²SCAN-D4": -0.1, "ωB97M(2)": 0.6, "CCSD(T)": 1.0}, "spread_across_methods_in_powers_of_ten": 1.4, "in_ωB97M-V": {"set_by": "the products' parting", "ΔH_kJ_per_mol": 177, "log10_of_the_prefactor_of_exp(−ΔH/RT)_per_s": 15.0}}}, "species": [{"species": "Zn(OH)", "name": "hydroxozinc", "formula": "HOZn", "spin": "doublet", "⟨S²⟩_in_ωB97M-V": 0.754, "starts_relaxed": {"by the learned potential": 8, "by DFT, until clearly higher": 3}, "in_PBE0-D3(BJ)": {"bonds_to_the_centre": [{"ligand": "OH", "count": 1, "distances_Å": {"Zn–O": 1.813}, "bond_order": 0.51, "relaxed_force_constant_N_per_m": 268, "ligand's_intrinsic_charge_e": -0.77}], "centre's_charge_e": {"intrinsic": 0.77, "Bader": 0.61}, "centre's_intrinsic_spin_population": 0.77, "dipole_moment_D": 1.92, "highest_filled_level_eV": -6.28, "orbital_gap_eV": 3.16, "zero_point_energy_kJ_per_mol": 31.2, "entropy_at_298_K_J_per_mol_K": 252, "strongest_harmonic_infrared_bands_[cm⁻¹,km/mol]": [[592, 68], [734, 35], [3886, 44]], "atoms_Å": "Zn 0.000 0.000 0.000; O -0.788 1.020 -1.275; H -0.180 1.627 -1.703"}}, {"species": "Zn", "name": "zinc atom", "formula": "Zn", "spin": "singlet", "spins_tried": ["singlet", "triplet"], "in_PBE0-D3(BJ)": {"dipole_moment_D": 0.0, "highest_filled_level_eV": -6.69, "orbital_gap_eV": 6.14, "zero_point_energy_kJ_per_mol": 0.0, "entropy_at_298_K_J_per_mol_K": 161, "atoms_Å": "Zn 0.000 0.000 0.000"}}, {"species": "OH", "name": "hydroxyl radical", "formula": "HO", "smiles": "[OH]", "spin": "doublet", "⟨S²⟩_in_ωB97M-V": 0.753}], "run_times": ["search over shapes, conformers and spins, with the learned potential OrbMol-v2, 2 runs (2 to 3 atoms): 14 to 17 s each on 4 vCPUs (AMD EPYC, Intel Xeon).", "PBE0-D3(BJ) relaxations and vibrations, in the DFT code, 3 runs (1 to 3 atoms): 5 to 38 s each on 4 vCPUs (AMD EPYC).", "single points in four functionals, with PBE0's charges and bond orders, in the DFT code, 3 runs (1 to 3 atoms): 8 to 23 s each on 4 vCPUs (AMD EPYC).", "CCSD(T) in a triple-zeta basis, and MP2 in a quadruple-zeta one, in the DFT code, 3 runs (1 to 3 atoms): 3 to 15 s each on 4 vCPUs (AMD EPYC).", "PBE0-D3(BJ) single points of the two unrelaxed fragments, in the DFT code (1 atoms): 5 s on 4 vCPUs (AMD EPYC)."]}